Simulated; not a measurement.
{"material": "amorphous As₁₅Te₃₃S₂₆Se₂₆", "family": "infrared chalcogenide glasses", "design": {"base": "Te", "second": "Se", "second_percent": 26, "third": "As", "third_percent": 15, "fourth": "S", "fourth_percent": 26}, "nominal_atomic_percent": {"As": 15.0, "S": 26.0, "Se": 26.0, "Te": 33.0}, "method": "One cell of this glass, which learned potentials quenched from the melt and DFT then relaxed. One cell's values scatter about the glass's. The melts were cooled under a load, which was chosen to bring six trial glasses near their measured densities. So fast a quench leaves more disorder than a real glass has, and the composition may really crystallise or unmix. VASP then calculated the cells in r²SCAN+rVV10 at one k-point, without spin. A cell counts as relaxed if no force is over 0.15 eV/Å. A learned potential proposes how the ions follow a strain or a field, and directions in which it slides are pinned. That can leave one cell's modulus a fifth too high. The moduli are Voigt's averages, an upper bound. Neighbours are counted within 0.4 Å of the sum of their covalent radii but not across four-membered rings, and their means are over the atoms. The mean bond length averages each kind of bond's median. The formation energy is from the elements' crystals and molecules, whose runs had their own cutoff and k-meshes, with no correction. The electrons' responses are plain r²SCAN's. The spectrum is of independent electrons on a finer mesh, with the empty bands raised by HSE06's shift. Tauc's line is fitted where α is 100,000 to 400,000 per cm. The index is at 1550 nm, from that spectrum alone. The index leaves out the defects' absorption, below the Tauc gap or under 0.25 eV in r²SCAN. A nearly gapless cell's index can be a fifth from the others'.", "check_against_measurements": {"summary": "Against measurements on chalcogenide films and glasses, this method's mean error, and its root-mean-square error in a change, were: density 3% low and 4% (32 cases, and 1 with no value); Young's modulus 14% low and 20% (32 cases); index 7% high and 11% (18 cases); dielectric constant κ 4% high and 24% (8 cases, and 2 with no value); Tauc gap 22% low and 29% (27 cases). Over amorphous materials of all sorts, they were 1% high and 2% for 50 bond lengths, and 1% high and 13% for 53 coordination numbers. Between like materials the Tauc gap did no better than predicting no change. There were too few cases to judge dielectric constant κ. No formation energy or thermal conductivity was compared.", "properties": {"density": {"bar": "met", "least_change_taken_as_resolved": "10%"}, "Young's modulus": {"bar": "missed, with an error in a change of 20%, against a bar of 13% and 44% for predicting no change", "least_change_taken_as_resolved": "22%"}, "refractive index": {"bar": "missed, with an error in a change of 11%, against a bar of 3.5% and 22% for predicting no change", "least_change_taken_as_resolved": "13%"}, "mean bond length": {"bar": "missed, with an error in a change of 2.7% among films, against a bar of 2% and 22% for predicting no change", "least_change_taken_as_resolved": "4%"}, "mean coordination number": {"bar": "missed, with an error in a change of 13% (15% among films), against a bar of 10% and 69% for predicting no change", "least_change_taken_as_resolved": "17%"}}, "failed": {"Tauc gap, between like materials": "an error in a change of 29%, against a bar of 9% and 24% for predicting no change"}}, "atoms_in_the_cell": {"As": 16, "S": 26, "Se": 26, "Te": 33}, "density_g_per_cm3": 4.502, "youngs_modulus_gpa": 16.618, "mean_coordination": 2.277, "mean_bond_length_angstrom": 2.492, "formation_energy_ev_per_atom": 0.053, "bulk_modulus_gpa": 14.619, "shear_modulus_gpa": 6.34, "failures": [], "structure_from_the_learned_potential": {"cubic_cell_side_angstrom": 14.507, "positions_angstrom": {"As": [[9.695, 1.758, 10.517], [7.972, 2.861, 7.32], [1.177, 11.969, 13.803], [7.938, 1.242, 14.414], [13.59, 3.24, 9.196], [11.601, 6.017, 8.263], [8.871, 6.798, 6.039], [5.129, 5.729, 1.73], [13.258, 2.491, 1.745], [10.003, 14.371, 2.347], [1.742, 6.348, 2.474], [9.817, 10.116, 6.132], [8.679, 8.699, 0.704], [0.268, 9.787, 11.053], [4.35, 2.114, 7.347], [10.122, 11.363, 13.311]], "S": [[1.316, 2.369, 6.057], [9.742, 2.014, 6.099], [11.519, 4.103, 9.594], [7.459, 10.608, 0.439], [9.13, 14.352, 11.669], [12.334, 4.966, 6.333], [1.652, 1.074, 0.633], [13.625, 10.672, 9.299], [8.35, 3.256, 11.604], [10.978, 13.759, 5.398], [11.635, 1.497, 0.265], [0.309, 4.237, 10.822], [8.336, 1.163, 8.807], [10.616, 9.376, 14.243], [2.627, 10.27, 13.424], [5.968, 7.779, 2.034], [3.235, 2.7, 5.438], [8.343, 13.784, 0.94], [4.43, 5.201, 8.33], [9.335, 5.714, 7.988], [13.909, 11.334, 12.476], [6.29, 1.549, 6.327], [7.974, 8.788, 6.657], [7.909, 10.924, 12.976], [3.162, 6.462, 0.698], [12.696, 1.844, 3.726]], "Se": [[3.27, 6.372, 4.313], [0.903, 0.507, 9.169], [5.757, 1.886, 0.749], [6.636, 5.799, 5.725], [4.253, 14.218, 3.591], [1.775, 11.041, 4.581], [10.702, 10.833, 11.033], [11.498, 8.547, 6.622], [9.587, 11.605, 8.032], [6.423, 5.375, 14.156], [4.546, 3.072, 10.998], [9.194, 9.203, 3.019], [4.023, 13.876, 13.651], [1.521, 5.182, 7.449], [7.075, 0.117, 12.445], [4.98, 14.087, 9.741], [1.315, 3.931, 2.795], [0.279, 11.097, 1.382], [2.653, 2.95, 1.07], [9.165, 13.18, 4.328], [13.376, 7.886, 11.61], [12.078, 4.656, 1.699], [11.434, 12.512, 1.805], [6.378, 10.953, 3.708], [5.17, 6.989, 7.363], [13.318, 1.112, 10.335]], "Te": [[7.303, 12.297, 7.2], [0.402, 1.315, 12.955], [13.22, 8.371, 3.089], [7.369, 8.522, 9.742], [14.415, 6.041, 5.716], [2.517, 0.011, 11.436], [10.188, 3.056, 3.925], [12.909, 5.76, 14.037], [10.781, 7.2, 2.975], [9.971, 8.438, 10.701], [3.477, 4.808, 12.68], [5.879, 11.664, 9.506], [8.826, 4.876, 0.583], [4.646, 11.569, 12.804], [4.796, 8.699, 4.04], [14.234, 9.067, 7.535], [6.29, 4.493, 9.862], [5.084, 12.412, 2.105], [9.98, 4.9, 12.494], [3.371, 14.128, 7.582], [7.675, 4.368, 3.472], [6.096, 1.751, 3.27], [12.634, 11.999, 4.99], [12.728, 13.894, 14.488], [3.565, 10.731, 6.378], [3.583, 7.2, 11.346], [0.277, 6.367, 9.606], [13.914, 8.319, 0.362], [5.927, 8.431, 12.201], [14.12, 13.201, 7.047], [1.277, 0.025, 5.249], [2.501, 8.873, 8.163], [2.524, 9.835, 2.371]]}}, "structure_relaxed_by_dft": {"cubic_cell_side_angstrom": 14.518, "positions_angstrom": {"As": [[9.81, 1.797, 10.49], [7.966, 2.873, 7.366], [1.246, 11.904, 13.885], [8.056, 1.177, 14.36], [13.527, 3.137, 9.082], [11.637, 6.066, 8.199], [8.834, 6.871, 6.181], [5.149, 5.861, 1.633], [13.252, 2.598, 1.914], [9.854, 14.314, 2.565], [1.803, 6.639, 2.422], [9.527, 10.174, 6.179], [8.611, 8.674, 0.745], [0.359, 9.757, 11.169], [4.4, 1.991, 7.276], [10.289, 11.209, 13.37]], "S": [[1.398, 2.22, 5.697], [9.845, 2.161, 6.165], [11.554, 4.173, 9.576], [7.602, 10.707, 0.506], [9.358, 14.372, 11.654], [12.25, 4.998, 6.269], [2.011, 1.213, 0.911], [13.963, 10.913, 9.424], [8.467, 3.259, 11.633], [10.929, 13.759, 5.36], [11.692, 1.529, 0.543], [0.365, 4.039, 10.677], [8.381, 1.16, 8.843], [10.616, 9.167, 14.282], [2.656, 10.124, 13.666], [5.914, 7.953, 1.741], [3.35, 2.622, 5.339], [8.252, 13.782, 1.075], [4.41, 5.076, 8.381], [9.329, 5.766, 8.082], [13.973, 11.284, 12.613], [6.388, 1.548, 6.252], [7.78, 8.769, 6.832], [8.054, 10.99, 13.065], [3.141, 6.518, 0.593], [12.69, 2.144, 3.978]], "Se": [[3.406, 6.524, 4.229], [0.692, 0.289, 8.923], [5.824, 1.838, 0.57], [6.649, 5.793, 5.731], [4.252, 14.423, 3.567], [1.655, 10.889, 4.604], [10.71, 10.785, 11.026], [11.362, 8.802, 6.69], [9.405, 11.732, 8.036], [6.448, 5.203, 14.064], [4.59, 2.997, 10.998], [9.13, 9.148, 3.082], [4.116, 13.833, 13.427], [1.428, 5.004, 7.276], [7.284, 0.051, 12.373], [4.663, 13.945, 9.769], [1.335, 4.249, 2.903], [0.285, 11.123, 1.469], [2.791, 3.189, 1.306], [8.889, 13.386, 4.569], [13.439, 7.849, 11.522], [12.109, 4.789, 1.784], [11.363, 12.347, 2.004], [6.383, 11.192, 3.635], [5.141, 6.836, 7.364], [13.263, 0.994, 10.194]], "Te": [[7.038, 12.378, 7.412], [0.575, 1.239, 13.398], [13.228, 8.433, 3.01], [7.134, 8.571, 9.831], [14.326, 6.098, 5.683], [2.472, 14.331, 11.479], [10.163, 2.962, 3.882], [12.982, 5.704, 14.058], [10.788, 7.236, 3.254], [9.835, 8.481, 10.592], [3.519, 4.728, 12.655], [5.724, 11.437, 9.702], [8.909, 5.255, 0.467], [4.657, 11.344, 12.833], [4.915, 8.775, 3.986], [14.267, 9.258, 7.688], [6.314, 4.45, 9.868], [4.961, 12.556, 2.105], [10.199, 4.862, 12.493], [3.415, 13.995, 7.426], [7.673, 4.418, 3.312], [6.23, 1.861, 3.066], [12.179, 11.894, 4.419], [13.125, 14.111, 0.377], [3.588, 10.505, 6.213], [3.529, 7.15, 11.351], [0.403, 6.188, 9.529], [13.839, 8.327, 0.263], [5.845, 8.334, 12.363], [13.985, 13.617, 6.888], [1.29, 14.344, 4.959], [2.429, 8.642, 7.969], [2.61, 9.92, 2.34]]}}, "run_times": ["melt and quench on a learned NEP in LAMMPS, and an anneal on PET-MAD-S 1.6, 6 runs (96 to 101 atoms): 973 to 1,135 s each on 4 vCPUs (AMD EPYC).", "r²SCAN+rVV10 relaxation in VASP, 6 runs (96 to 101 atoms): 1,118 to 2,358 s each on 16 vCPUs (AMD EPYC, Intel Xeon).", "r²SCAN response to a field in VASP, 2 runs (96 to 101 atoms): 1,787 to 3,925 s each on 16 vCPUs (AMD EPYC, Intel Xeon).", "r²SCAN+rVV10 force constants in VASP (96 atoms): 519 s on 16 vCPUs (AMD EPYC).", "r²SCAN+rVV10 elastic constants in VASP, 5 runs (96 to 101 atoms): 976 to 1,805 s each on 16 vCPUs (AMD EPYC, Intel Xeon).", "HSE06 levels in VASP, 4 runs (96 to 101 atoms): 139 to 213 s each on 16 vCPUs (AMD EPYC, Intel Xeon).", "r²SCAN optical spectrum in VASP, 4 runs (96 to 101 atoms): 527 to 909 s each on 16 vCPUs (AMD EPYC).", "r²SCAN response to a field in VASP, with no result, 2 runs: 97 to 98 s each on 16 vCPUs (AMD EPYC).", "r²SCAN+rVV10 force constants in VASP, with no result: 412 s on 16 vCPUs (AMD EPYC).", "r²SCAN+rVV10 elastic constants in VASP, with no result: 247 s on 16 vCPUs (Intel Xeon)."]}